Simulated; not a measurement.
{"formula": "Sc2CoPdC", "space_group": "P4/mmm", "property": "plasma frequency and Fermi velocity", "method": {"name": "r²SCAN", "program": "The DFT code and BoltzTraP2 26.3.1", "known_error": "In our tests on 28 metals, its plasma frequencies missed the measured ones by 13% in the median and were mostly too high, most of all in the magnets Fe and FeSn, at 1.7 and 2.6 times the measured."}, "notes": ["BoltzTraP2 interpolated the bands from 320 irreducible k-points. The sums over the Fermi surface are at 300 K, without spin–orbit coupling. The plasma frequency is Drude's, unscreened. All electrons are taken to have one mean free path λ, which isn't calculated. Correlations that make electrons heavier are left out.", "These are the figures of the magnetic order that is given, and can change much with that order.", "The remaining notes are on the crystal's structure and ground state.", "r²SCAN puts the magnetic metals Cr, Fe and Co too low in energy beside many of their compounds, so one that has been made can seem unstable, most of all where that element is among its competing phases.", "r²SCAN can give a metal moments that are too large, or that the real one lacks, and can choose the wrong order."], "values": {"plasma_frequency_eV": 3.68, "rms_fermi_velocity_1e5_m_per_s": 3.82, "resistivity_times_mean_free_path_1e-16_ohm_m2": 15.6, "lowest_plasma_frequency_eV": 3.39, "highest_plasma_frequency_eV": 4.19, "resistivity_times_mean_free_path_along_best_axis_1e-16_ohm_m2": 13.8, "resistivity_times_mean_free_path_along_worst_axis_1e-16_ohm_m2": 16.6}, "structure": {"cell": {"a": 4.576, "c": 3.565}, "sites": [["Sc", "2e", 0, 0.5, 0.5], ["Co", "1a", 0, 0, 0], ["Pd", "1c", 0.5, 0.5, 0], ["C", "1b", 0, 0, 0.5]], "relaxed_in": "r²SCAN", "starting_structure": "a calculated one from the Alexandria database"}, "ground_state": {"method": "r²SCAN", "program": "dft", "energy_above_hull_meV_per_atom": 26, "magnetic_order": "antiferromagnetic"}, "notes_on_the_results": {"notes": ["The plasma frequency is 3.39 eV in the ab plane and 4.19 along c, with a root mean square of 3.68. On their own k-mesh, these sums have 0.53 states per eV and atom at the Fermi level.", "The resistivity times λ is 16.6 × 10⁻¹⁶ Ω m² in the ab plane and 13.8 along c, with a harmonic mean of 15.6."]}, "run_times": {"this_property": ["r²SCAN single point with band energies, 5 runs (10 atoms, 576 k-points, spin-polarised): from 15 s (bands at 60 k-points) to 36 s (bands at 320 k-points) on 16 vCPUs (AMD EPYC), summing to 1.9 min.", "BoltzTraP2, band interpolation and Boltzmann transport, 3 runs (10 atoms, 12 bands): from 6 s (60 irreducible k-points) to 7 s (144 irreducible k-points) on 4 vCPUs (Intel Xeon), summing to 19 s.", "Together these used 32 vCPU-minutes."]}}